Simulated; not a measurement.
{"formula": "TiCuGaAl", "space_group": "Pmmm", "property": "Bader charges", "method": {"name": "r²SCAN, with Bader's analysis of the density", "program": "our DFT code", "known_error": "In our tests on over 100 crystals, our DFT code's and VASP's mean charges of an element differed by 0.01 e in the median, and by about 0.3 e at most, in perchlorates, where our DFT code's match a calculation with all the electrons."}, "notes": ["A Bader charge is not an oxidation state: in a salt it's usually smaller, and in an alloy it also counts how the atoms share the space.", "Our own script averages the atoms' charges, and gives any maximum of the density on a bond between two like atoms of a non-metal or metalloid to those atoms.", "Electrons between the atoms, as in an electride, count as an atom's unless the density has a maximum there."], "values": {"mean_charges_e": {"Ti": 1.16, "Cu": -0.85, "Ga": -0.87, "Al": 0.57}, "mean_basin_volumes_Å3": {"Ti": 10.8, "Cu": 16.0, "Ga": 18.1, "Al": 12.2}}, "structure": {"cell": {"a": 3.766, "b": 3.849, "c": 3.948}, "sites": [["Ti", "1a", 0, 0, 0], ["Cu", "1g", 0, 0.5, 0.5], ["Ga", "1f", 0.5, 0.5, 0], ["Al", "1d", 0.5, 0, 0.5]], "relaxed_in": "r²SCAN", "starting_structure": "a calculated one from the Alexandria database"}, "ground_state": {"method": "r²SCAN", "program": "our DFT code", "energy_above_hull_meV_per_atom": 0, "magnetic_order": "none"}, "run_times": {"this_property": ["Our DFT code, r²SCAN single point with Bader charges (4 atoms, 3,718 k-points): 34 s on 4 vCPUs (AMD EPYC)."]}}